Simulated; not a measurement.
{"formula": "Y2Ti2O5Te2", "space_group": "I4/mmm", "property": "surface energy and work function", "of": {"face": "(0 0 1)", "termination": "Te, with Y at 1.50 Å beneath it as cut"}, "method": {"name": "r²SCAN+rVV10 on a slab", "program": "dft", "known_error": "In our r²SCAN tests, work functions were 0.2 eV too low on average and up to 0.7 (37 faces of 16 crystals), and five elements' mean surface energies within 21% of measurement; compounds' are untested."}, "notes": ["The surface stress is rough: in our test on one face of a metal, it went from 0.8 to 1.9 N/m with the mesh and the thickness.", "Layers, chains or molecules can stay where the learned potential left them, with forces under the limit, so the outer atoms' moves are unsure.", "The cut breaks no bond between nearest neighbours.", "The slab is bare and stoichiometric. A learned potential (PET-OMat) chose its cut and starting positions, from which r²SCAN+rVV10 relaxed it. A reconstruction may have been missed, and no other thickness was tried.", "The values leave out spin–orbit coupling."], "caution": "The crystal's structure or ground state is in some doubt; see the notes after the results.", "values": {"surface_energy_J_per_m2": 0.18, "cleavage_energy_meV_per_A2": 22.4, "work_function_eV": 5.67, "tensile_surface_stress_averaged_over_directions_N_per_m": 0.2, "outer_atoms_move_out_from_slab_middle_A": {"Te": 0.01}}, "structure": {"cell": {"a": 3.832, "c": 26.764}, "sites": [["Y", "4e", 0, 0, 0.3633], ["Ti", "4e", 0, 0, 0.0671], ["O", "2a", 0, 0, 0], ["O", "8g", 0, 0.5, 0.0836], ["Te", "4e", 0, 0, 0.1928]], "relaxed_in": "r²SCAN+rVV10", "starting_structure": "a calculated one from the Alexandria database", "slab": {"atoms": 11, "thickness_A": 13.4, "surface_cell": {"a": 3.83, "b": 3.83, "gamma": 90.0}}}, "ground_state": {"method": "r²SCAN+rVV10", "program": "dft", "energy_above_hull_meV_per_atom": 56, "magnetic_order": "none"}, "notes_on_the_results": {"notes": ["The remaining notes are on the crystal's structure and ground state.", "The ground state's bands, in r²SCAN+rVV10, touch or overlap only slightly, and that functional can close a real gap."]}, "run_times": {"this_property": ["The learned potential PET-OMat, first guess at the structure, which DFT may not use (11 atoms): 14 s on 4 vCPUs (AMD EPYC).", "The learned potential PET-OMat, screening and relaxations of candidate slabs (at most 112 atoms, 13 faces): 4.8 min on 16 vCPUs (Intel Xeon).", "r²SCAN+rVV10 relaxation in a fixed cell (11 atoms, 100 k-points, cell with vacuum, 4 steps): 9 s on 16 vCPUs (AMD EPYC).", "r²SCAN+rVV10 single point (11 atoms, 225 k-points, cell with vacuum): 18 s on 4 vCPUs (AMD EPYC).", "r²SCAN+rVV10 single point (11 atoms, 1,125 k-points): 25 s on 16 vCPUs (AMD EPYC).", "Together these used 88 vCPU-minutes."]}}